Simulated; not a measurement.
{"formula": "Ca3Rh4Si4", "space_group": "I-43m", "property": "Bader charges", "method": {"name": "r²SCAN, with Bader's analysis of the density", "program": "our DFT code", "known_error": "In our tests on over 100 crystals, our DFT code's and VASP's mean charges of an element differed by 0.01 e in the median, and by about 0.3 e at most, in perchlorates, where our DFT code's match a calculation with all the electrons."}, "notes": ["A Bader charge is not an oxidation state: in a salt it's usually smaller, and in an alloy it also counts how the atoms share the space.", "Our own script averages the atoms' charges, and gives any maximum of the density on a bond between two like atoms of a non-metal or metalloid to those atoms.", "Electrons between the atoms, as in an electride, count as an atom's unless the density has a maximum there."], "values": {"mean_charges_e": {"Ca": 1.4, "Rh": -1.36, "Si": 0.3}, "mean_basin_volumes_Å3": {"Ca": 13.8, "Rh": 23.0, "Si": 17.4}}, "structure": {"cell": {"a": 7.405}, "sites": [["Ca", "6b", 0, 0.5, 0.5], ["Rh", "8c", 0.139, 0.139, 0.139], ["Si", "8c", 0.3175, 0.3175, 0.3175]], "relaxed_in": "r²SCAN", "starting_structure": "a calculated one from the Open Quantum Materials Database"}, "ground_state": {"method": "r²SCAN", "program": "our DFT code", "energy_above_hull_meV_per_atom": 13, "magnetic_order": "none"}, "run_times": {"this_property": ["Our DFT code, r²SCAN single point with Bader charges (11 atoms, 8×8×8 k-mesh): 31 s on 4 vCPUs (AMD EPYC)."]}}